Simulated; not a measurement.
{"formula": "Ca2RhAg", "space_group": "Fm-3m", "property": "optical response and colour of a metal", "method": {"name": "r²SCAN", "program": "dft", "known_error": "In our tests on 21 metals, its reflectance near 633 nm missed the measured one by 4 percentage points in the median, but by 19 to 28 in copper, TiN and AuAl₂, and in an earlier test by 38 in VN."}, "notes": ["The spectrum is that of independent particles, without local fields or spin–orbit coupling. The free electrons' damping isn't calculated, but taken as 0.1 eV. The transitions between bands are smeared by 0.1 eV, and their lifetimes, which would smooth peaks and dips, are left out.", "A reflectance is a flat surface's at normal incidence, and the colour is that of its mirror reflection in daylight. They and ε are means over polarisations. The film is free-standing and has that mean ε, and the sunlight is AM1.5G. The sphere is far smaller than the wavelength, and a value for a range is a mean over photon energy. The dip is the lowest clear local minimum from 390 to 750 nm, and its place is only rough.", "r²SCAN puts the filled d bands of Ag too high, so any transitions from them begin too low, in a true metal by some tenths of an eV.", "The lowest plasmon is taken as the first energy at which ε₁ rises through zero with an ε₂ under 2, or under 5 if that zero is sharp. The strongest peak of energy loss can lie far higher."], "caution": "The crystal's structure or ground state is in some doubt; see the notes after the results.", "structure": {"cell": {"a": 7.052}, "sites": [["Ca", "8c", 0.25, 0.25, 0.25], ["Rh", "4a", 0, 0, 0], ["Ag", "4b", 0.5, 0.5, 0.5]], "relaxed_in": "r²SCAN", "starting_structure": "a calculated one from the Alexandria database"}, "values": {"unscreened_plasma_energy_of_free_electrons_eV": 3.5, "lowest_plasmon_eV": 4.71, "interband_onset_eV": null, "width_of_clear_window_above_plasmon_eV": 0.0, "reflectance_percent": {"450 nm": 62, "550 nm": 68, "633 nm": 64, "650 nm": 63}, "permittivity_at_633_nm": {"ε1": -9.0, "ε2": 14}, "dip_in_reflectance": {"wavelength_nm": 650, "reflectance_percent": 63}, "interband_ε2": {"0.5 eV": 49, "0.75 eV": 84, "1 eV": 69, "1.25 eV": 28, "1.5 eV": 17, "2 eV": 14, "3 eV": 4.4, "5 eV": 3.4}, "plasmonic_quality_−ε1/ε2_at_633_nm": 0.62, "colour_CIELAB": {"L*": 85, "a*": -4, "b*": 4, "C*": 6}, "sunlight_absorbed_by_an_opaque_piece_percent": 31, "daylight_through_a_10_nm_film_percent": 34, "absorption_of_a_small_sphere_in_water_um2_per_um3": {"400 to 700 nm": 33, "700 to 1350 nm": 4.4}, "mean_interband_ε2_from_800_to_2500_nm": 53}, "ground_state": {"method": "r²SCAN", "program": "dft", "energy_above_hull_meV_per_atom": 54, "magnetic_order": "none"}, "notes_on_the_results": {"notes": ["The mean ε₁ first rises through zero at 0.40 eV, but with an ε₂ of 60 that is too damped to count as a plasmon. The lowest zero that is sharp, or has little loss, is the plasmon at 4.71 eV.", "Up to 8 eV, the mean ε₂ of the transitions between bands has local peaks of 104 at 0.8 eV, 5.0 at 4.3 eV, 5.8 at 5.8 eV and 3.7 at 7.1 eV. It is already over 1 at 0.3 eV, the lowest energy that is looked at, so no onset is given. It is over 1 at the plasmon, so no clear window, in which it would stay under 1, opens there.", "Between 0.5 and 5 eV, a small sphere of it in water absorbs with its most prominent peak at 4.56 eV, where its cross-section for each volume is 97 μm² per μm³ and ε is −1.2 + 3.5i. The sphere's plasmon needs ε₁ near −3.5 and a small ε₂.", "The remaining notes are on the crystal's structure and ground state.", "Another structure of this formula, one from Alexandria in space group P4/mmm, lies 30 meV per atom below the crystal."]}, "run_times": {"this_property": ["r²SCAN single point with independent-particle optics (4 atoms, 9×9×9 k-mesh, 70 bands, k·p interpolation between the k-points): 29 s on 4 vCPUs (Intel Xeon)."]}}